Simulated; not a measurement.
{"step": "AlH3(N(CH3)3)* → AlH2(N(CH3)3)* + H*", "face": "RuAl(110)", "about": "Part of a network of reactions for the thermal atomic layer deposition of RuAl on itself. The slab was cut from the crystal at rev-vdW-DF2's lattice (a = 2.993 Å), and is 6.3 Å thick, with its lowest 50% of atoms held and Al and Ru outermost. In rev-vdW-DF2 its surface energy is 42% above that of the lowest face that was tried, (100), at chemical potentials midway between those of the film's equilibria with its two neighbouring solids. In rev-vdW-DF2's tests of this slab with Cl, CO and an adatom, a finer k-mesh than the energies' moved an energy of adsorption by up to 0.007 eV (0.4%), a wider cell (where the site was the same) by 0.01 eV (0.6%), and more held layers by 0.05 eV (2.7%), where the percentages are of those energies' mean size. The clean slab has no moment in rev-vdW-DF2, but r²SCAN+rVV10 has a magnetic state that is 1 meV an atom lower, which isn't used.", "method": "Plane-wave PAW DFT in our DFT code. rev-vdW-DF2 made the structures and vibrations, from starts that learned potentials proposed, and r²SCAN+rVV10, optB88-vdW and RPBE are single points on those structures. optB88-vdW is close kin to rev-vdW-DF2, so their agreement shows little, and RPBE has no dispersion, so it binds large fragments too weakly. A star marks what is adsorbed. Each fragment is alone in its cell on a clean face, where a film that grows is crowded and rough. Energies are electronic, with no zero-point energy unless they say so. The slab is Al32Ru32, with its lowest 32 atoms held, in a cell of 1.01 nm² by 25 Å, with a dipole correction. Its k-mesh is 2×2 shifted for structures and 3×3 for energies, which are extrapolated from a Gaussian smearing of 0.2 eV. Each energy had a search for lower electronic states. rev-vdW-DF2's also tested for a magnet, and the other methods have spin only where it found one. Wavenumbers are with the slab held still, so by the reduced mass the stretch of a bond to one of its atoms is too low, by up to about half where that atom is much the lighter. Reactants and products are each at their lowest found, and apart, from runs that aren't among those timed here. For a metal complex that any cycle doses, a whole silane, H2, O2, O3 and N2O, that is only among the forms in which it lands from the gas. Free molecules and solids were relaxed in rev-vdW-DF2 too, in cells and meshes of their own, and each method has one cutoff for them and the slab. Atoms count as bonded within 1.22 times the sum of their covalent radii plus 0.1 Å, and hollows of different stacking aren't told apart.", "search": "The learned potential PET-MAD began 18 scans and 40 guesses with the bonds half made, and refined the lowest, which it also tried at 24 other places. Another learned potential climbed from 32 copies of the lowest tops. DFT tried 3 of the lowest paths, and a lower one may exist. Moves between sites and conformers are taken to be faster than the step. One calculator jumped between all these structures, which is the likely cause of any warning on its trajectory's energy.", "known_errors": ["Against 15 barriers of small molecules on Ru, Rh, Ir and NiAl, derived from measurements (three are those of functionals that match molecular beams, one of them RPBE), the mean absolute error was 0.41 eV (46% of the mean size) in rev-vdW-DF2, 0.50 (55%) in r²SCAN+rVV10, 0.35 (39%) in optB88-vdW and 0.16 (18%) in RPBE. On average rev-vdW-DF2 put the 7 from the gas 0.56 eV (77%) too low, the 5 splittings on the surface 0.29 eV (31%) too low and the 3 recombinations 0.28 eV (22%) too high. In rev-vdW-DF2, 29 differences between them of over 0.2 eV (0.87 on average) were 58% off, and 86% had the right sign. So rev-vdW-DF2 missed our pass mark (0.2 eV and 25%, with differences under 50% off and 85% right in sign). RPBE met it. Trends between faces are barely tested. No measured case had a halogen, a precursor or a large ligand, or was on Mo or a silicide.", "In all 26 whole reactions that were checked against tabulated enthalpies (of metal halides, carbonyls and RuO₄), all four methods put the way from the gaseous precursor to the film too far uphill, by a mean 1.6 to 1.9 eV a molecule (47% to 57% of the mean size). Their spread doesn't show this error, and how it's shared among the steps is unknown.", "A random 162 steps were searched again on PET-MAD alone, about three times as hard and from another seed. In rev-vdW-DF2 its top was over 0.1 eV lower (about 14% of a typical barrier) in 24, and that much higher in 11. Only 10 of the lower ones were converged saddles that lead to the products, and those were at most 0.5 eV lower.", "As a test of the program alone, VASP made r²SCAN+rVV10 single points on the same structures for 1099 steps of smaller fragments without spin. Its barriers differed from our DFT code's by a mean 0.004 eV (0.6% of their mean size), and by at most 0.03."], "outcome": "The top is a saddle that was converged on DFT's forces, with a negative curvature along its mode. DFT relaxations from its two sides gave the structures before and after it. Those could stop at 0.05 eV/Å, so either may be a shelf and no true minimum.", "top_above_the_reactants_eV": {"rev-vdW-DF2": 0.07, "r²SCAN+rVV10": 0.07, "optB88-vdW": 0.09, "RPBE": 0.08, "range": "0.02 eV, of values near zero (0.02 eV without RPBE)"}, "top_above_the_free_molecule_eV": {"rev-vdW-DF2": -3.64, "r²SCAN+rVV10": -4.06, "optB88-vdW": -3.49, "RPBE": -2.66, "range": "1.40 eV, 40% of their mean size (0.57 eV without RPBE)", "signs": "agree"}, "reaction_energy_eV": {"rev-vdW-DF2": -0.33, "r²SCAN+rVV10": -0.51, "optB88-vdW": -0.22, "RPBE": -0.31, "range": "0.29 eV, 85% of their mean size (0.29 eV without RPBE)", "signs": "agree"}, "rates": {"about": "By transition-state theory, at kT/h over the highest in free energy of the top and the two sides, with no tunnelling, diffusion or count of equivalent paths. Where two fragments meet, a constant is per site, and is to be multiplied by both coverages. The adsorbate's atoms vibrate harmonically on a rigid slab, with imaginary modes and those under 50 cm⁻¹ raised to that, which understates the entropy of what is loosely bound.", "°C": [200, 300, 400], "forward": {"rev-vdW-DF2_zero_point_change_to_the_top_eV": -0.05, "rev-vdW-DF2_prefactor_over_the_top_at_300_°C_per_s": "1.3e+13", "log10_rate_constant_per_s": {"rev-vdW-DF2": [12.9, 13.0, 13.0], "r²SCAN+rVV10": [12.8, 12.9, 13.0], "optB88-vdW": [12.7, 12.8, 12.9], "RPBE": [12.8, 12.9, 13.0], "range": [0.2, 0.2, 0.1], "range_without_RPBE": [0.2, 0.2, 0.1]}}, "backward": {"rev-vdW-DF2_zero_point_change_to_the_top_eV": -0.03, "rev-vdW-DF2_prefactor_over_the_top_at_300_°C_per_s": "1.7e+13", "log10_rate_constant_per_s": {"rev-vdW-DF2": [9.1, 9.9, 10.4], "r²SCAN+rVV10": [7.3, 8.4, 9.1], "optB88-vdW": [10.2, 10.8, 11.2], "RPBE": [9.3, 10.0, 10.5], "range": [2.9, 2.4, 2.1], "range_without_RPBE": [2.9, 2.4, 2.1]}}, "from_the_gas": {"about": "Of an ideal gas that is trapped at every collision, and then either leaves or takes this step, on 15 sites a nm².", "collisions_per_site_and_s_at_10_Pa": [8600.0, 7800.0, 7200.0], "log10_chance_per_collision": {"rev-vdW-DF2": [0.0, 0.0, 0.0], "r²SCAN+rVV10": [0.0, 0.0, 0.0], "optB88-vdW": [0.0, 0.0, 0.0], "RPBE": [0.0, 0.0, 0.0], "range": [0.0, 0.0, 0.0], "range_without_RPBE": [0.0, 0.0, 0.0]}}}, "in_rev-vdW-DF2": {"apart": {"AlH3(N(CH3)3)*": "Al to 2 Al and 2 Ru; H to 1 Ru (×2)", "AlH2(N(CH3)3)*": "Al to 2 Al and 2 Ru; H to 1 Ru (×2)", "H*": "H to 2 Ru"}, "along_the_path": {"before": {"eV_against_the_top_on_the_structures_mesh": -0.06, "parting_Al1–H16_Å": 1.93, "bonded": "Al to 2 Al and 2 Ru; H to 1 Ru (×2)"}, "top": {"eV_against_the_top_on_the_structures_mesh": 0.0, "parting_Al1–H16_Å": 2.48, "bonded": "Al to 2 Al and 2 Ru; H to 1 Ru (×2)"}, "after": {"eV_against_the_top_on_the_structures_mesh": -0.08, "parting_Al1–H16_Å": 3.07, "bonded": "Al to 2 Al and 2 Ru; H to 2 Ru; H to 1 Ru"}}, "at_the_top": {"bonds_to_the_slab_Å": {"Al1–Ru(s)": [2.5, 2.56], "Al1–Al(s)": [2.88, 3.08], "H16–Ru(s)": [1.67], "H17–Ru(s)": [1.69]}, "own_bonds_Å": {"Al1–N6": 2.12, "C2–N6": 1.49, "N6–C7": 1.48, "N6–C11": 1.49, "Al1–H15": 1.61, "Al1–H17": 1.93}, "bader_charge_e": 0.61, "bader_charges_e": {"Al1": 2.04, "C2": 0.28, "N6": -1.11, "C7": 0.28, "C11": 0.28}, "work_function_eV": {"clean": 4.91, "with_it": 3.64}, "d_band_centre_of_the_bonded_atoms_when_clean_eV": -0.83, "largest_move_of_a_slab_atom_Å": 0.15, "wavenumbers_cm-1": "420i 45 50 53 123 151 176 209 240 259 265 291 314 319 347 416 418 485 560 705 767 806 978 984 1031 1079 1081 1208 1220 1230 1380 1384 1417 1421 1425 1438 1448 1450 1462 1691 1715 1755 2900 2922 2926 2972 2996 3009 3012 3042 3047", "structure_Å": "Al1 0.00 0.00 2.08; C2 0.29 -1.52 4.53; H3 -0.11 -2.40 4.00; H4 -0.54 -0.86 4.81; H5 0.84 -1.85 5.43; N6 1.21 -0.79 3.62; C7 2.32 -1.70 3.24; H8 2.86 -2.04 4.15; H9 1.93 -2.57 2.70; H10 3.03 -1.17 2.59; C11 1.78 0.39 4.33; H12 2.47 0.92 3.66; H13 0.96 1.06 4.61; H14 2.32 0.06 5.23; H15 -0.93 0.75 3.16; H16 1.39 1.97 1.47; H17 -0.98 -1.64 1.78; Al(s) -1.64 1.05 -0.04; Al(s) 1.76 -1.35 -0.06; Ru(s) 0.99 1.13 0.08; Ru(s) -0.82 -1.42 0.12"}}, "doubts": ["Some of these results are doubtful; see the notes after them."], "notes_on_the_results": {"doubts": ["On PET-MAD the molecule broke as it landed in 26 of 112 tries, so it probably also has a faster way to split than this one."]}, "run_times": ["a search for a fragment's poses with the learned potential PET-MAD (81 atoms): 1,140 s on 16 vCPUs (Intel Xeon).", "a search for a step's saddles with the learned potential PET-MAD (81 atoms): 528 s on 16 vCPUs (Intel Xeon).", "rev-vdW-DF2 search for a saddle and its ends in our DFT code, with the learned potential PET-MAD choosing the steps, 2 runs (81 atoms): 272 to 846 s each on 16 vCPUs (Intel Xeon).", "rev-vdW-DF2 relaxation of a slab in our DFT code (64 atoms): 22 s on 16 vCPUs (AMD EPYC).", "rev-vdW-DF2 single point on a slab in our DFT code, with a search for lower electronic states, 3 runs (64 to 81 atoms): 15 to 615 s each on 16 vCPUs (AMD EPYC, Intel Xeon).", "r²SCAN+rVV10 single point on a slab in our DFT code, with a search for lower electronic states, 2 runs (64 to 81 atoms): 145 to 202 s each on 16 vCPUs (AMD EPYC, Intel Xeon).", "optB88-vdW single point on a slab in our DFT code, with a search for lower electronic states, 2 runs (64 to 81 atoms): 29 to 124 s each on 16 vCPUs (AMD EPYC, Intel Xeon).", "RPBE single point on a slab in our DFT code, with a search for lower electronic states, 2 runs (64 to 81 atoms): 24 to 28 s each on 16 vCPUs (AMD EPYC).", "searches for saddles and their ends with a learned potential, and not DFT (81 atoms): 10 s on one shared H100.", "rev-vdW-DF2 force constants of an adsorbate by finite differences in our DFT code, 3 runs (81 atoms): 601 to 1,097 s each on 16 vCPUs (Intel Xeon)."]}